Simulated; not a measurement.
{"formula": "HoPtIn", "space_group": "P-62m", "property": "orbital make-up of the electronic states", "method": {"name": "r²SCAN, with Löwdin's projections of the states", "program": "our DFT code", "known_error": "In our tests on 61 crystals, our DFT code and VASP agreed within 0.05 eV on a centre and 1 point on a share nine times in ten, but another choice of orbitals often changes a share by 10 to 60% of itself, and typically moves a centre by 0.1 eV, or by 0.3 for an early metal's d and 0.7 for a metal's p."}, "notes": ["Our DFT code projects the states on free atoms' orbitals, made orthogonal by Löwdin's method, and our own script averages over energy, so counts and shares are approximate.", "A shell's centre is the mean energy of the middle 80% of its filled states, over all its element's atoms, and its marks are the means around their 10% and 90% points. Its count includes its share of the bonds, so a formally empty shell has one too.", "Energies are from the Fermi level, and states are counted down to −12 eV, or −17 for Ho 5d, In 5s and In 5p. A shell may have gaps between its marks, so its centre is a mean and needn't be a level. Weight in a distant band can pull a mark far out, and the centre too.", "Densities of states are of both spins, and are converged to about 5%, except beside narrow peaks and in dips. Those at the Fermi level are averaged over about 0.1 eV, so beside a steep edge they take in its tail.", "The rest of the states lies in shells that aren't named, such as most elements' outer s, or in no orbital, as between the atoms. Most metals' empty p shells aren't projected on, so their neighbours' counts and shares take in part of that weight.", "The d shell of Ho is wide enough to take in part of the neighbours' states, so its weight in the filled states and at the Fermi level can be too high.", "These states are calculated without spin–orbit coupling, which would split In 5p and Pt 5d.", "The remaining notes are on the crystal's structure and ground state.", "Ho is calculated as trivalent, with its 4f electrons held in the core, so their moment and levels are left out. Its PAW file is pslibrary's, regenerated with an added f projector that was set by agreement with VASP.", "The ground state's values with spin–orbit coupling are our DFT code's without it, plus the changes that VASP finds in r²SCAN, since our DFT code can't add it with our PAW files that hold 4f electrons in the core."], "caution": "The crystal's structure or ground state is in some doubt; see the notes after the results.", "structure": {"cell": {"a": 7.611, "c": 3.823}, "sites": [["Ho", "3f", 0.4059, 0, 0], ["Pt", "1a", 0, 0, 0], ["Pt", "2d", "1/3", "2/3", 0.5], ["In", "3g", 0.7389, 0, 0.5]], "relaxed_in": "r²SCAN", "starting_structure": "a calculated one from the Materials Project"}, "values": {"filled_shells": {"Ho 5d": {"electrons_per_atom": 2.1, "centre_eV": -2.66, "lower_mark_eV": -5.8, "upper_mark_eV": -0.2}, "Pt 5d": {"electrons_per_atom": 9.0, "centre_eV": -3.43, "lower_mark_eV": -4.4, "upper_mark_eV": -2.3}, "In 5s": {"electrons_per_atom": 1.1, "centre_eV": -6.02, "lower_mark_eV": -8.2, "upper_mark_eV": -1.8}, "In 5p": {"electrons_per_atom": 2.2, "centre_eV": -2.82, "lower_mark_eV": -6.1, "upper_mark_eV": -0.3}}, "states_at_the_fermi_level_per_eV_per_atom": 0.78, "mean_states_per_eV_per_atom_in_ranges_from_the_fermi_level": {"−1.5 to 0 eV": 0.49, "−0.3 to 0 eV": 0.67, "0 to 0.3 eV": 0.54, "0 to 1.5 eV": 0.33}, "shares_at_the_fermi_level_percent": {"Ho 5d": 43, "In 5p": 35, "Pt 5d": 10, "In 5s": 1, "the rest": 10}, "states_at_the_fermi_level_per_eV_per_atom_of_its_element": {"Ho 5d": 1.01, "Pt 5d": 0.25, "In 5s": 0.026, "In 5p": 0.82}}, "ground_state": {"method": "r²SCAN", "program": "our DFT code", "energy_above_hull_meV_per_atom": 0, "magnetic_order_without_4f_moments": "none"}, "notes_on_the_results": {"notes": ["Within 1.5 eV of the Fermi level the density of states, per eV and atom and averaged over about 0.1 eV, is highest (0.80) at −0.05 eV. It stays above half of that from −0.78 to +0.33 eV. Within 1.5 eV of the Fermi level it is lowest (0.21) at +1.00 eV.", "The remaining notes are on the crystal's structure and ground state.", "Learned potentials relaxed some other structures of this formula and put them higher, and DFT didn't calculate them, so one may still be lower."]}, "run_times": {"this_property": ["Our DFT code, r²SCAN single point with density of states (9 atoms, 324 k-points, 1,700-point k-mesh for the density of states): 30 s on 16 vCPUs (AMD EPYC)."]}}